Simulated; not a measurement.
{"formula": "Mg3CoRh2Sn3", "space_group": "P-62m", "property": "magnetic ground state among collinear orders", "method": {"name": "r²SCAN", "program": "dft", "known_error": "On metals of V to Ni other than oxides and halides in our tests, it told rightly whether a magnet has a net moment or is an antiferromagnet in 82 of 96, made strong magnets' net moments 14% too large on average, and gave moments to 13 of 22 that have no magnetic order. Its competing phases and elements may have used any of our builds. Put on one zero, their energies agreed within 0.13 meV per atom in nine of ten, but about one magnetic run in fifty ended in another state."}, "notes": ["The moments are spins alone, and a site's is that within a sphere whose radius is about 0.4 of its atom's shortest bond.", "The values with spin–orbit coupling rest on a further run, with no atom moved and the spins started along c. All the others leave it out.", "Moments that are too large can reverse the polarisation's sign, as they do in iron.", "r²SCAN puts the magnetic metals Cr, Fe and Co too low in energy beside many of their compounds, so one that has been made can seem unstable, most of all where that element is among its competing phases.", "In our tests r²SCAN made most magnetic metals' net moments too large, a few by over half. A weak moment can be several times too large, and even a large one may not be real."], "caution": "Some of these results are doubtful; see the notes after them.", "values": {"magnetic_order": "ferromagnetic", "kind_of_order_is_decided_in_this_method": false, "net_moment_μB_per_formula_unit": 0.76, "magnetisation_T": 0.056, "site_moments_μB": {"Co": 0.91}, "spin_polarisation_at_fermi_level_percent": -10, "with_spin_orbit": {"sizes_of_spin_moments_μB": {"Co": 0.88}, "net_spin_moment_μB_per_formula_unit": 0.68}, "without_it_on_the_same_k_points": {"sizes_of_spin_moments_μB": {"Co": 0.88}, "net_spin_moment_μB_per_formula_unit": 0.68}, "list_of_orders": [{"order": "parallel spins", "energy_meV_per_magnetic_atom": 0}, {"order": "spins opposed in none of the Co–Co pairs at 3.27 Å and 2/3 at 7.45 Å", "energy_meV_per_magnetic_atom": 5.0}, {"order": "spins opposed in half of the Co–Co pairs at 3.27 Å and 2/3 at 7.45 Å", "energy_meV_per_magnetic_atom": 29}, {"order": "spins opposed in half of the Co–Co pairs at 3.27 Å and none at 7.45 Å", "energy_meV_per_magnetic_atom": 34}, {"order": "spins opposed in all of the Co–Co pairs at 3.27 Å and none at 7.45 Å (0.3 μB on Co)", "energy_meV_per_magnetic_atom": 92}]}, "structure": {"cell": {"a": 7.45, "c": 3.271}, "sites": [["Mg", "3f", 0.3886, 0, 0], ["Co", "1a", 0, 0, 0], ["Rh", "2d", "1/3", "2/3", 0.5], ["Sn", "3g", 0.7243, 0, 0.5]], "relaxed_in": "r²SCAN", "starting_structure": "a calculated one from the Alexandria database"}, "ground_state": {"method": "r²SCAN", "program": "dft", "energy_above_hull_meV_per_atom": 72}, "notes_on_the_results": {"notes": ["By their coarse meshes of k-points, the list's energies can be several meV off.", "The polarisation is averaged over about 0.1 eV, and is negative since it favours the minority spin.", "The magnetic order is undecided, since the lowest states are too close to rank with confidence. One of them has opposed spins and no net moment, and the values are for another.", "This is the lowest state found from seven collinear starts. The list's distances and energies, per Co, are from rougher runs with fewer k-points, on the structure relaxed from parallel spins. With the two compared states relaxed and with the full k-points, the best other state lies 1.6 meV per Co higher. The list leaves out the state without moments, which lies at +91."]}}